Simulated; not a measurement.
{"formula": "Na3PSe4", "space_group": "I-43m", "property": "Seebeck coefficient against doping and temperature", "of": {"carriers": "holes"}, "method": {"name": "Boltzmann equation at a constant relaxation time, on HSE06's bands with spin–orbit coupling, as our own script fitted them to its levels and r²SCAN's", "program": "The DFT code and BoltzTraP2 26.3.1", "known_error": "In our only tests with gaps over 1 eV in r²SCAN, on three oxides and TiCoSb, whose gaps reach 2.2 eV, it fell short of all 14 measured coefficients, typically by a third."}, "notes": ["BoltzTraP2 interpolated the bands from 35 k-points that symmetry leaves distinct, and misses further points near the edges by about 1 meV.", "Each mass is that of one parabolic band with as many holes and the same conductivity or Seebeck coefficient.", "While one sign of carrier conducts, the coefficient depends on how the relaxation time changes with energy, and not on its length. The second set of values has scattering in proportion to the density of states, which in doped crystals missed measurements by more, nearly always falling short, and sometimes had the wrong sign.", "Doping only moves the Fermi level in the static crystal's bands, which is crude at 10²¹ per cm³. Phonon drag and polarons are left out, and whether the crystal can be so doped or so heated isn't calculated.", "The remaining notes are on the crystal's structure and ground state.", "The gap in r²SCAN is typically 20 to 30% too narrow, by our tests."], "caution": "Some of these results are doubtful; see the notes after them.", "values": {"net_doping_per_cm3": [1e+18, 1e+19, 1e+20, 1e+21], "seebeck_coefficient_microvolt_per_K": {"300 K": [532, 336, 156, 50], "600 K": [632, 434, 243, 98], "900 K": [695, 497, 303, 138]}, "seebeck_coefficient_with_scattering_by_density_of_states_microvolt_per_K": {"300 K": [475, 280, 108, 17], "600 K": [568, 371, 182, 43], "900 K": [624, 426, 232, 71]}, "conductivity_over_relaxation_time_1e18_per_ohm_m_s": {"300 K": [0.03, 0.3, 2.9, 23], "600 K": [0.027, 0.27, 2.7, 23], "900 K": [0.025, 0.25, 2.4, 21]}, "fermi_level_below_the_valence_band_top_eV": {"300 K": [-0.1, -0.03, 0.04, 0.22], "600 K": [-0.25, -0.13, 0.0, 0.21], "900 K": [-0.43, -0.25, -0.06, 0.18]}, "conductivity_mass_in_electron_masses": {"300 K": [0.93, 0.93, 0.97, 1.2], "600 K": [1.0, 1.0, 1.1, 1.2], "900 K": [1.1, 1.1, 1.2, 1.3]}, "seebeck_mass_in_electron_masses": {"300 K": [1.4, 1.4, 1.4, 1.7], "600 K": [1.5, 1.5, 1.5, 1.8], "900 K": [1.6, 1.6, 1.6, 1.8]}, "highest_power_factor_over_relaxation_time_1e10_W_per_m_K2_s": {"300 K": 7.1, "600 K": 22, "900 K": 41}, "doping_at_that_power_factor_per_cm3": {"300 K": 2e+20, "600 K": 1e+21, "900 K": 1e+21}, "seebeck_coefficient_at_that_power_factor_microvolt_per_K": {"300 K": 128, "600 K": 98, "900 K": 138}, "with_a_coefficient_of_at_least_100_microvolt_per_K": {"highest_power_factor_over_relaxation_time_1e10_W_per_m_K2_s": {"600 K": 22}, "doping_at_that_power_factor_per_cm3": {"600 K": 9e+20}, "seebeck_coefficient_at_that_power_factor_microvolt_per_K": {"600 K": 102}}, "gap_of_these_bands_eV": 2.02}, "structure": {"cell": {"a": 7.306}, "sites": [["Na", "6b", 0, 0.5, 0.5], ["P", "2a", 0, 0, 0], ["Se", "8c", 0.1758, 0.1758, 0.1758]], "relaxed_in": "r²SCAN", "starting_structure": "a calculated one from the Materials Project"}, "ground_state": {"method": "r²SCAN", "program": "dft", "energy_above_hull_meV_per_atom": 0, "magnetic_order": "none"}, "notes_on_the_results": {"notes": ["The bands are r²SCAN's, corrected by a fit to HSE06's own levels at 32 k-points. Near the edges the fit misses a point that is left out of it by about 1 meV, on average.", "The bands have a gap of 2.02 eV, against a gap of 1.47 eV in r²SCAN with spin–orbit coupling.", "Within 0.3 eV of their top, the valence bands have maxima at H (one valley, shared by 2 bands) and at H (one valley, 0.25 eV lower). Valleys with a barrier of under 15 meV between them count as one.", "The highest power factor is sought among the dopings of 10¹⁷ to 10²¹ per cm³ that give the coefficient the carriers' own sign, and leave the Fermi level within 0.5 eV of the gap. At 600 and 900 K it is still rising at one of those limits. At 600 K its coefficient is under 100 μV/K in size, so the carriers' own conduction of heat would leave a poor thermoelectric."]}, "run_times": {"this_property": ["r²SCAN+SOC single point with band energies, 4 runs (8 atoms, 4×4×4 k-mesh): from 17 s (bands at 3 k-points) to 37 s (bands at 16 k-points) on 4 vCPUs (Intel Xeon), summing to 1.8 min.", "r²SCAN+SOC single point with band energies (8 atoms, 4×4×4 k-mesh, bands at 32 k-points): 17 s on 16 vCPUs (Intel Xeon).", "Gaussian-process model of a hybrid's correction to the bands, 3 runs: 1 s each on 4 vCPUs (AMD EPYC), summing to 3 s.", "HSE06+SOC single point with band energies, 2 runs (8 atoms, 3×3×3 k-mesh, light settings): 2.6 min (bands at 10 k-points) and 2.8 min (bands at 18 k-points) on 16 vCPUs (Intel Xeon).", "BoltzTraP2, band interpolation and Boltzmann transport (8 atoms, 8 bands, 35 irreducible k-points): 4 s on 4 vCPUs (AMD EPYC).", "BoltzTraP2, band interpolation and search for valleys (8 atoms, 8 bands, 35 irreducible k-points): 2 s on 4 vCPUs (AMD EPYC).", "Together these used 97 vCPU-minutes."]}}